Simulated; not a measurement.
{"formula": "Ba5Al5Sn", "space_group": "P-6m2", "property": "vacancy", "of": {"defect": "Sn vacancy", "charge": 0}, "method": {"name": "r²SCAN supercell, relaxed in a fixed cell", "program": "dft", "known_error": "In 25 pure metals the vacancy's energy was 0.3 eV from the measured one on average and up to 1.1 eV off; no alloy or metallic compound was checked, and of magnetic compounds only two oxides, whose O vacancies were 0.3 and 0.9 eV too high."}, "notes": ["It is in a supercell of 66 atoms that repeats every 10.5 Å.", "Its cell was run without spin, so no moment was looked for.", "In the compound the chemical potential of Sn is at most its element's, and wherever it is lower, the vacancy costs less by as much.", "The values leave out spin–orbit coupling."], "structure": {"cell": {"a": 6.062, "c": 11.252}, "sites": [["Ba", "1a", 0, 0, 0], ["Ba", "2h", "1/3", "2/3", 0.3277], ["Ba", "2i", "2/3", "1/3", 0.2006], ["Al", "2g", 0, 0, 0.3256], ["Al", "3k", 0.8221, 0.1779, 0.5], ["Sn", "1c", "1/3", "2/3", 0]], "relaxed_in": "r²SCAN", "starting_structure": "a calculated one from the Materials Project"}, "values": {"formation_energy_with_its_atom_put_in_its_element_eV": 2.19, "the_same_with_no_atom_moved_eV": 2.5, "element_as": "grey Sn (space group Fd-3m)", "change_of_net_moment_muB": null}, "ground_state": {"method": "r²SCAN", "program": "dft", "energy_above_hull_meV_per_atom": 0, "magnetic_order": "none"}, "notes_on_the_results": {"notes": ["Relaxing moves the nearest atoms: 11 Ba by between 0.03 Å inwards and 0.20 Å outwards.", "A learned potential (PET-OMat) gave DFT its first guess, and found no other low minimum by pushing the atoms around this vacancy."]}, "run_times": {"this_property": ["The learned potential PET-OMat, relaxations of a supercell with a vacancy (65 atoms, 1 defect position): 31 s on 16 vCPUs (Intel Xeon).", "r²SCAN relaxation in a fixed cell, 2 runs (18 k-points, 4 steps): 26 s (66 atoms) and 1.8 min (65 atoms) on 16 vCPUs.", "r²SCAN single point, 3 runs: from 21 s (11 atoms, 648 k-points) to 48 s (65 atoms, 108 k-points) on 16 vCPUs, summing to 91 s.", "r²SCAN single point (11 atoms, 108 k-points): 13 s on 4 vCPUs (Intel Xeon).", "Together these used 69 vCPU-minutes.", "Its runs, timed or not, include those on the perfect crystal, but not any shared ones behind its element's energy."]}}